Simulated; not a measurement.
{"formula": "MgMo2O4", "space_group": "Fd-3m", "property": "surface energy and band edges", "of": {"face": "(1 0 0)", "terminations": ["Mg, with Mo2O4 at 1.11 Å beneath it as cut", "Mo2O4, with Mg at 1.11 Å beneath it as cut"]}, "method": {"name": "r²SCAN+U (U = 2.7 eV on Mo) on a slab", "program": "dft"}, "notes": ["The cut breaks 10.5 Mo–O (2.14 Å) and 5.2 Mg–O (1.99 Å) bonds per nm², for the two new faces together.", "The slab's two sides differ, so its energy and stress are their means, and any pair of numbers is in the order of the terminations.", "With a U, the d or f electrons at a face may have several states, and no other was sought.", "The slab is bare and stoichiometric. A learned potential (PET-OMat) chose its cut.", "The remaining notes are on the crystal's structure and ground state.", "The gap in r²SCAN+U may be too narrow, but a U on Mo or W can also open a gap in a crystal that is really a metal.", "r²SCAN+U can choose the wrong magnetic order, or give one to a crystal that really has none."], "caution": "Some of these results are doubtful; see the notes after them.", "values": {"mean_surface_energy_J_per_m2": null, "ionisation_energy_eV": null, "electron_affinity_eV": null}, "structure": {"origin_choice": 2, "cell": {"a": 8.783}, "sites": [["Mg", "8a", 0.125, 0.125, 0.125], ["Mo", "16d", 0.5, 0.5, 0.5], ["O", "32e", 0.2558, 0.2558, 0.2558]], "relaxed_in": "r²SCAN+U (U = 2.7 eV on Mo)", "starting_structure": "a calculated one from the Materials Project", "slab": {"atoms": 84, "thickness_A": 26.6, "surface_cell": {"a": 6.18, "b": 6.18, "gamma": 90.0}}}, "ground_state": {"method": "r²SCAN+U", "program": "dft", "energy_above_hull_meV_per_atom": 0, "magnetic_order": "antiferromagnetic"}, "notes_on_the_results": {"notes": ["As cut, the slab has an electric field inside, from a polar cut or from charge that passes between its sides, and it wasn't relaxed. Another termination of this face needn't have one. Such a field tilts a slab's levels, and makes its energy depend on its thickness. So its figures are unreliable, and none is given as a value.", "The remaining notes are on the crystal's structure and ground state.", "In its magnetic order, a distortion strains the crystal by up to 1.0% and shifts atoms by up to 0.04 Å, which is averaged out in the structure that is given.", "A U works against bonds between atoms of Mo or W, and favours moments in their place: in our tests with r²SCAN, it removed the pairs of MoO₂'s measured structure, and took the real La₂Mo₂O₇ from 9 to 67 meV per atom above the hull. Here such atoms have moments and lie near enough to bond, so those moments, the structure and any gap may be false, and the crystal may seem more stable than it is."], "on_the_method": {"known_error": "None applies, since it gives no value."}}, "run_times": {"this_property": ["The learned potential PET-OMat, first guess at the structure, which DFT may not use (28 atoms): 9 s on 4 vCPUs (Intel Xeon).", "The learned potential PET-OMat, screening and relaxations of candidate slabs, 5 runs: from 11 s (at most 96 atoms) to 7.7 min (at most 200 atoms, 3 faces) on 16 vCPUs, summing to 18 min.", "r²SCAN+U single point, 18 runs (spin-polarised): from 23 s (56 atoms, 4 k-points, cell with vacuum) to 9.6 min (168 atoms, 9 k-points, cell with vacuum) on 16 vCPUs, summing to 55 min.", "r²SCAN+U single point, 4 runs (28 atoms, spin-polarised): from 25 s (48 k-points) to 50 s (105 k-points) on 4 vCPUs (AMD EPYC), summing to 2.6 min.", "r²SCAN+U single point, 5 runs (spin-polarised, cell with vacuum): from 7.7 min (84 atoms, 45 k-points) to 29 min (168 atoms, 25 k-points) on 32 vCPUs, summing to 73 min.", "r²SCAN+U relaxation in a fixed cell (84 atoms, 6 k-points, spin-polarised, cell with vacuum, 12 steps): 19 s on one H100 GPU.", "r²SCAN+U relaxation in a fixed cell, 7 runs (spin-polarised, cell with vacuum): from 2.0 min (56 atoms, 9 k-points, 10 steps) to 19 min (84 atoms, 24 k-points, 2 steps) on 16 vCPUs, summing to 55 min.", "r²SCAN+U relaxation in a fixed cell (112 atoms, 24 k-points, spin-polarised, cell with vacuum, 7 steps): 9.9 min on 32 vCPUs (AMD EPYC).", "HSE06 single point with band energies (28 atoms, 3×3×3 k-mesh, bands at 3 k-points, spin-polarised): 2.2 min on 16 vCPUs (Intel Xeon 6975P-C).", "PBEsol+U single point (28 atoms, 8 k-points, spin-polarised): 4 s on 4 vCPUs (AMD EPYC 9R45).", "HSE06 single point, 2 runs (spin-polarised): 87 s (28 atoms, 3×3×3 k-mesh) and 31 min (56 atoms, 4 k-points, cell with vacuum) on 16 vCPUs.", "HSE06 single point, 2 runs (spin-polarised, cell with vacuum): 91 min (84 atoms, 6 k-points) and 2.6 h (112 atoms, 4 k-points) on 32 vCPUs (AMD EPYC).", "r²SCAN+U single point with band energies, 2 runs (28 atoms, bands at 1 k-point, spin-polarised): 17 s (3×3×3 k-mesh) and 20 s (32 k-points) on 4 vCPUs (AMD EPYC).", "r²SCAN+U single point with band energies, 3 runs (spin-polarised, cell with vacuum): from 5.2 min (84 atoms, 16 k-points, bands at 20 k-points) to 17 min (168 atoms, 9 k-points, bands at 14 k-points) on 16 vCPUs (AMD EPYC), summing to 32 min.", "HSE06 single point, unfinished (84 atoms, 8 k-points, spin-polarised, cell with vacuum): 8.3 h on 32 vCPUs (AMD EPYC).", "Together these used 494 vCPU-hours and 19 s of an H100.", "These runs were for 6 cuts of its faces together."]}}